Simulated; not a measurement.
{"formula": "Tl2CaCuCl6", "space_group": "P4/mmm", "property": "magnetic ground state among collinear orders", "method": {"name": "r²SCAN+rVV10", "program": "dft", "known_error": "On oxides and halides that come out as metals without a U in our tests, it told rightly whether a magnet has a net moment or is an antiferromagnet in 25 of 44, and gave moments to 32 of 38 that have no magnetic order. Its competing phases and elements may have used any of our builds. Put on one zero, their energies agreed within 0.13 meV per atom in nine of ten, but about one magnetic run in fifty ended in another state."}, "notes": ["The moments are spins alone, and a site's is that within a sphere whose radius is about 0.4 of its atom's shortest bond.", "A label such as Cl1 counts that element's sites, in the structure's order.", "The values with spin–orbit coupling rest on a further run, with no atom moved and the spins started along c. All the others leave it out.", "r²SCAN binds monovalent Cu in halides too weakly against divalent Cu and the metal, by 0.3 to 0.5 eV for each Cu atom in our tests against measurement. So it makes the real CuCl, CuBr and CuI unstable, and halides with less Cu too stable.", "Without a U, r²SCAN+rVV10 can turn an insulating oxide or halide with moments into a metal.", "r²SCAN+rVV10 can give a metal moments that are too large, or that the real one lacks, and can choose the wrong order."], "caution": "Some of these results are doubtful; see the notes after them.", "structure": {"cell": {"a": 5.152, "c": 9.843}, "sites": [["Tl", "2g", 0, 0, 0.2757], ["Ca", "1c", 0.5, 0.5, 0], ["Cu", "1d", 0.5, 0.5, 0.5], ["Cl", "2e", 0, 0.5, 0.5], ["Cl", "2f", 0, 0.5, 0], ["Cl", "2h", 0.5, 0.5, 0.274]], "relaxed_in": "r²SCAN+rVV10", "starting_structure": "a calculated one from the Alexandria database"}, "values": {"magnetic_order": "antiferromagnetic", "kind_of_order_is_decided_in_this_method": false, "net_moment_μB_per_formula_unit": 0.0, "site_moments_μB": {"Cu": [0.59, -0.59], "Cl1": [0.11, -0.11], "Cl3": [0.07, -0.07]}, "with_spin_orbit": {"sizes_of_spin_moments_μB": {"Cu": 0.58}}, "without_it_on_the_same_k_points": {"sizes_of_spin_moments_μB": {"Cu": 0.58}}, "list_of_orders": [{"order": "the ground state's order (spins opposed in none of the Cu–Cu pairs at 5.15 Å and all at 9.84 Å)", "energy_meV_per_magnetic_atom": -2.0}, {"order": "spins opposed in none of the Cu–Cu pairs at 5.15 Å and half at 9.84 Å", "energy_meV_per_magnetic_atom": -0.9}, {"order": "parallel spins", "energy_meV_per_magnetic_atom": 0}, {"order": "spins opposed in 1/4 of the Cu–Cu pairs at 5.15 Å and all at 9.84 Å", "energy_meV_per_magnetic_atom": 16.2}, {"order": "spins opposed in all of the Cu–Cu pairs at 5.15 Å and all at 9.84 Å", "energy_meV_per_magnetic_atom": 46}]}, "ground_state": {"method": "r²SCAN+rVV10", "program": "dft", "energy_above_hull_meV_per_atom": 56}, "notes_on_the_results": {"notes": ["By their coarse meshes of k-points, the list's energies can be several meV off.", "The magnetic order is undecided, since the lowest states are too close to rank with confidence. One of them has a net moment of 1.0 μB per formula unit, and the values are for another. Spins are parallel out to 7.29 Å, and opposed in all of the Cu–Cu pairs at 9.84 Å and in none at 10.30 Å. The spins form alternating (001) layers, 9.8 Å apart. The pairs that Cl bridges at over 140° are Cu–Cl–Cu at 5.15 Å (180°), all parallel.", "This is the lowest state found from nine collinear starts. The list's distances and energies, per Cu, are from rougher runs with fewer k-points, on the structure relaxed from parallel spins. With the full k-points, and relaxed only where that promised a gain, this state lies 1.7 meV per Cu below parallel spins. Relaxing this order promised next to no gain, so its structure is the one to which the parallel start relaxed. The list leaves out further states, from +36 up.", "The Cu ions lie on a symmetry axis and, by a rough count from the net moment, may have their d level partly filled, and no run started from a Jahn–Teller distortion that alternates from ion to ion. So r²SCAN+rVV10 could have missed a gap that needs such a distortion, or an order of the orbitals or charges."]}}